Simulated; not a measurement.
{"title": "H₂O breaking the Si–O back bond of (*O)₂Si(OH)₂, with a neighbouring group of the surface as the proton's relay, on amorphous SiO₂ with 1.4 free OH per nm² (after 1 H₂O), at site 1", "sort": "cleavage of a back bond", "process": "chemical etching, by neutral molecules or atoms in a vacuum, with no ions, light or solvent", "equation": "(*O)₂Si(OH)₂ + H₂O(g) → (*O)Si(OH)₃ + *OH", "notation": "A star marks an atom that is bound to the rest of the solid, a dot a dangling bond, and (g) one molecule or atom in the gas.", "surface": "amorphous SiO₂ with 1.4 free OH per nm². The surface had already been through (*O)₃Si(OH) + H₂O(g) → (*O)₂Si(OH)₂ + *OH. Each earlier step gave the lowest such product that a search found, whatever its barrier. The values are those of this slab's site 1 alone, and a glass's other sites can differ widely, even with the same formula.", "molecules": ["H₂O, water"], "series": [{"series": "A molecule breaks one of a surface atom's bonds (the etchant: H₂O; the surface: amorphous SiO₂ with 1.4 free OH per nm²; the site: 1; the bond: to *O (a back bond); the atom's end groups: (OH)₂; the atom's bonds to the solid: 2; the earlier steps: 1 × H₂O)", "what_changes": "the proton's relay", "here": "a group of the surface"}, {"series": "A molecule breaks one of a surface atom's bonds (the etchant: H₂O; the proton's relay: a group of the surface; the atom's end groups: (OH)₂; the atom's bonds to the solid: 2; the earlier steps: 1 × H₂O; the kind of bond: one to the solid)", "what_changes": "the surface and its site, and where an atom has unlike bonds the one that breaks", "here": "amorphous SiO₂ with 1.4 free OH per nm²; site 1; (*O)₂Si(OH)₂; bond to *O (a back bond)"}, {"series": "A molecule breaks one of a surface atom's bonds (the etchant: H₂O; the proton's relay: a group of the surface; the surface: amorphous SiO₂ with 1.4 free OH per nm²; the site: 1; the atom's end groups at first: (OH); the kind of bond: one to the solid; the earlier steps' gas: H₂O)", "what_changes": "the number of earlier steps on that atom", "here": "1, (*O)₂Si(OH)₂, bond to *O (a back bond)"}], "method": {"slab": "The slab was cut from a glass that the learned potential PET-MAD-S 1.6 quenched from the melt, and that r²SCAN+rVV10 relaxed to zero stress. Its lower part is held, and the cut bonds there are capped with H or OH. That potential chose which silanols to condense, and annealed the top, and r²SCAN+rVV10 then chose among several forms. For this record DFT relaxed all but the 34 held atoms of the slab's 98 (Si₂₉H₁₀O₅₉), in a periodic cell of 12.05 by 12.04 Å at 91° (1.45 nm²) that is 25 Å high. The cell's sides and the held atoms' places were set beforehand, with our DFT code, another plane-wave PAW code.", "dft": "Plane-wave PAW DFT in VASP 6.6.1, with a cutoff of 500 eV, the Γ point alone, Gaussian smearing of 0.01 eV and a dipole correction. Each gas is one molecule in a box, at the same cutoff. The PAW datasets are VASP's H_GW, O_GW_new and Si, whose projectors are applied in real space on slabs. Structures were converged on r²SCAN+rVV10's own forces, to 0.03 eV/Å unless a doubt says otherwise, by our optimiser, in which a learned potential only chooses the next point. Each energy is then a single point from a fresh start, with its total moment held at a whole number. Where a closed shell on a slab had orbitals that polarise easily, or a narrow gap, a start with opposed moments was tried too, and a triplet if that won, if the gap was narrow or, in r²SCAN+rVV10, if one atom had filled and empty levels close together. A molecule with a small gap was tried at other total moments. Other methods began from r²SCAN+rVV10's moments, and on a slab kept an open shell's total. The lowest state is given, and that search can miss a lower one. The values in HSE06-D3(BJ), rev-vdW-DF2 and RPBE are such single points on r²SCAN+rVV10's structures, and not those methods' own minima or saddles. RPBE has no dispersion term, so can put a state that dispersion binds, as it does a large adsorbed molecule, far too high. Short launches in RPBE start each run, seed its spins, and print the charges of r²SCAN+rVV10's orbitals, which they then hold still. Their energies and forces, of which VASP can warn, aren't used. HSE06's exact exchange is on VASP's coarser grid (PRECFOCK = Fast), which by an estimate puts about 1% of such cases off by 0.02 to 0.05 eV, or over 10% of a small value.", "search": "Paths were searched with the potential PET-MAD (PET-MAD-S 1.6, learned from r²SCAN without spin), with D3(BJ) added. From 2 choices of reacting atoms it relaxed 209 poses with the bonds half made, tried to climb from 29 of them to saddles, and drove the bonds from 16 other starts, and found 9 paths, repeats included. 3 of the lowest paths were then tried in DFT. The record gives one that runs downhill from the gas if there is one, and otherwise the lowest, preferring those without side reactions. Each saddle has a negative curvature in DFT, and was followed down on both sides. A lower path, or another reaction altogether, may exist. Any barrier between the gas and the path's start wasn't searched for in DFT. Beside those counts, a second search from 31 new starts, with another learned potential, offered DFT no further path. The lowest product was also sought by a second search, from new starts. Paths were only sought at the bonds that have a relay nearby, but products at any of the site's like bonds.", "clusters": "A value “on a cluster” is the slab's in HSE06-D3(BJ), plus the named method's less HSE06-D3(BJ)'s on H20O14Si6, which is cut from each structure around the reacting atoms, with H on its 15 cut bonds. A gas is its own cluster. Those runs are PySCF's, all-electron and scalar-relativistic (X2C), with density fitting and no counterpoise correction. The functionals are in x2c-TZVPPall with added diffuse functions, and the VV10 and rVV10 terms are evaluated on densities that were converged without them. Whatever the cluster leaves out, such as most of a molecule's binding by dispersion, stays the hybrid's. As a test of the cut, the change from r²SCAN+rVV10 to HSE06-D3(BJ) in the reaction energy differs by 0.04 eV between cluster and slab, or 9% of that value. In six steps of deposition, ωB97M-V's values on a cluster lay a mean 0.07 eV (6%) from its values on the whole slab in our DFT code, mostly binding more, and 0.19 eV (25%) for one adsorption.", "zero_point_terms": "They are harmonic, from the vibrations of 14 atoms at and around the reacting bonds, with all the others held. DFT's are from central differences of 0.03 Å, which soften the turning of an X–H, so that a free H₂'s or HF's reads up to about 200i cm⁻¹. "}, "known_errors": ["Where 17 saddles from the same search were set against experiments, mostly for small molecules on silicon and metals, r²SCAN+rVV10's energy from the gas was off by 0.38 eV on average (70% of their mean size), and too low in 16. Against seven measured activation energies of eliminations from silanes, halodisilanes and germanes in the gas, r²SCAN+rVV10 with zero-point terms was off by 0.18 eV on average (8%), and missed our mark on the changes between like reactions (0.28 eV off, or about 100% of their mean size). On those molecules ωB97M-V (7%) and CCSD(T) (5%) met our marks. The highest step of one atom's removal didn't predict the measured activation energies of eight whole etches of Si and SiO₂, and missed our mark. Three of those, all by halogens or their atoms, had a stage for which no path to a stable product was found, and the other five were off by 0.8 eV on average (about 80%). These checks, and any counts of repeated searches, are from calculations in our DFT code, another code. The quickest 26 of 28 steps that were searched afresh in both codes had the same sort of outcome, though in one a search found only a part of the path. Their r²SCAN+rVV10 barriers and other energies differed by a mean 0.018 eV (under 2%), and by at most 0.05 eV but for two reaction energies (0.13 and 0.28 eV), whose searches probably found different products. The other 2 weren't compared.", "In a random 44 steps with a whole barrier, a harder search from another seed moved that by a mean 0.04 eV (3%), and lowered no highest saddle by over 0.05 eV, but in two it found only a barrier 0.3 or 0.5 eV (5 or 48%) higher. Of eight with a partial or stray path, it lowered one by 1.05 eV (75% of those barriers' mean). Of 11 with no barrier, it gave a saddle in one. ", "Energies are electronic ones, extrapolated to no smearing, with no zero-point, thermal or entropy terms and no spin–orbit coupling. They hold for this slab and coverage, and the slab's size wasn't varied for this case.", "A surface that earlier steps prepared may not be in its lowest form. "], "doubts": ["This is one patch of 1.5 nm² of one glass, whose sites differ from each other and from other patches'. It has strained small rings, and hollows about 5 Å deep. Its two silanols are a vicinal pair, with no hydrogen bond. One top Si is strongly flattened, and may be unusually reactive.", "Some of these results are doubtful; see the notes after them."], "reacting_bonds": {"mechanism_searched": "The reacting Si atom gains OH, and the O atom from which it parts gains H. The proton goes by way of a neighbouring group of the surface, which takes it and gives up one of its own.", "site_and_mechanism": "by a relay", "bonds_to_form": ["Si79–O99", "O80–H100", "O68–H97"], "bonds_to_break": ["O99–H100", "O80–H97", "Si79–O68"]}, "outcome": "Three saddles were found on the path. ", "values": [{"quantity": "barrier, for a later part of the step", "definition": "The energy of saddle 1 less that of the adsorbed complex. It's the path's largest rise from a minimum to a later saddle. The path itself starts 2.04 eV above the latter, and no barrier between those two was calculated.", "eV": {"r²SCAN+rVV10": 2.15, "HSE06-D3(BJ)": 2.18, "rev-vdW-DF2": 2.06, "RPBE": 2.33, "ωB97M-V on a cluster": 2.17}, "agreement": "The slab's 3 methods with dispersion span 0.12 eV, or 6% of r²SCAN+rVV10's value.", "zero_point_term_to_add_eV": {"r²SCAN+rVV10": 0.01}}, {"quantity": "saddle's energy from the gas, for a later part of the step", "definition": "The energy of saddle 1 less that of the reactants apart. It's negative where the saddle lies below the gas's level.", "eV": {"r²SCAN+rVV10": 1.44, "HSE06-D3(BJ)": 1.52, "rev-vdW-DF2": 1.4, "RPBE": 2.2, "ωB97M-V on a cluster": 1.49}, "agreement": "The slab's 3 methods with dispersion agree on the sign, and span 0.12 eV, or 8% of r²SCAN+rVV10's value. RPBE, without dispersion, has the same sign as r²SCAN+rVV10.", "zero_point_term_to_add_eV": {"r²SCAN+rVV10": 0.12}}, {"quantity": "reverse barrier, for a part of the step", "definition": "The energy of saddle 1 less that of intermediate 3. It's the largest such rise on the way back from the path's end. Each method takes its own largest such value, among the sound states that it calculated, so in RPBE it's from the path's end to saddle 1.", "eV": {"r²SCAN+rVV10": 1.18, "HSE06-D3(BJ)": 1.15, "rev-vdW-DF2": 1.08, "RPBE": 1.09, "ωB97M-V on a cluster": 1.16}, "agreement": "The slab's 3 methods with dispersion span 0.10 eV, or 8% of r²SCAN+rVV10's value.", "zero_point_term_to_add_eV": {"r²SCAN+rVV10": -0.07}}, {"quantity": "adsorption energy", "definition": "The energy of the adsorbed complex less that of the reactants apart. It's negative where the gas binds, before it reacts. Only places near the reacting sites were searched.", "eV": {"r²SCAN+rVV10": -0.71, "HSE06-D3(BJ)": -0.66, "rev-vdW-DF2": -0.66, "RPBE": -0.14, "ωB97M-V on a cluster": -0.68}, "agreement": "The slab's 3 methods with dispersion agree on the sign, and span 0.05 eV, or 7% of r²SCAN+rVV10's value. RPBE, without dispersion, has the same sign as r²SCAN+rVV10.", "zero_point_term_to_add_eV": {"r²SCAN+rVV10": 0.11}}, {"quantity": "reaction energy", "definition": "The energy of the path's end less that of the reactants apart. It's negative where the step releases energy. The product is the minimum in which this path ends, and may not be the lowest.", "eV": {"r²SCAN+rVV10": 0.44, "HSE06-D3(BJ)": 0.49, "rev-vdW-DF2": 0.51, "RPBE": 1.1, "ωB97M-V on a cluster": 0.46}, "agreement": "The slab's 3 methods with dispersion agree on the sign, and span 0.07 eV, or 16% of r²SCAN+rVV10's value. RPBE, without dispersion, has the same sign as r²SCAN+rVV10.", "zero_point_term_to_add_eV": {"r²SCAN+rVV10": 0.13}}, {"quantity": "reaction energy to the lowest product found", "definition": "The same equation's energy, to the lowest product of a separate search over sites and conformers, which a learned potential proposed and DFT relaxed. No path to that product was calculated. This case's series take this value. Its route or site: by a relay. In it O68 is bonded to H97 and Si62; Si79 is bonded to O99, O70, O94 and O96; O80 is bonded to H100 and Si75; H97 is bonded to O68; O99 is bonded to H101 and Si79; H100 is bonded to O80.", "eV": {"r²SCAN+rVV10": -0.72, "HSE06-D3(BJ)": -0.67, "rev-vdW-DF2": -0.71, "RPBE": -0.28}, "agreement": "The slab's 3 methods with dispersion agree on the sign, and span 0.05 eV, or 7% of r²SCAN+rVV10's value. RPBE, without dispersion, has the same sign as r²SCAN+rVV10."}], "notes": ["Where two minima follow each other on the path, the saddle between them wasn't located. They can differ in conformation or in bonding."], "states": {"about": "All of these are r²SCAN+rVV10's, unless a key names another method. An atom's number is its place in the cell, and a bonded neighbour is any atom within about 1.3 times the sum of the covalent radii, which at a saddle can be a mere contact. Energies count from the surface before the step, with any arriving gas far away. An imaginary wavenumber is from DFT's curvature along a direction that the optimiser's model gave, so its size is roughly a lower limit. Stiff vibrations are the harmonic ones above 1300 cm⁻¹, of the atoms around the reacting bonds alone. A slab's gap and edges are those of the whole thin slab at its k-points, surface states and underside included, so they aren't the material's own. Where a molecule has no bound empty level, its LUMO is a state of its box. The dipole is the whole cell's, and is positive where its positive end is on top. Bader's charges are from VASP's smooth valence density, in basins that critic2 found, and in tests lay up to 0.23 e from those of our DFT code (about 6% of Si's, and 10% of H's). ", "in_order": [{"state": "the surface before the step", "is": "a minimum", "lengths_Å": {"O68–H97": 3.63, "O80–H97": 0.97, "Si79–O68": 1.63}, "stiff_vibrations_per_cm": [3647, 3717, 3834], "bonded_neighbours_Å": {"O68": "Si62 1.62, Si79 1.63", "Si79": "O70 1.61, O68 1.63, O96 1.63, O94 1.64", "O80": "H97 0.97, Si75 1.63", "H97": "O80 0.97"}, "bader_charges_e": {"O68": -1.62, "Si79": 3.23, "O80": -1.49, "H97": 0.69}, "gap_eV": {"r²SCAN+rVV10": 6.0, "HSE06-D3(BJ)": 7.1}, "band_edges_from_the_vacuum_eV": {"r²SCAN+rVV10": {"highest_filled": -7.82, "lowest_empty": -1.82}, "HSE06-D3(BJ)": {"highest_filled": -8.76, "lowest_empty": -1.66}}, "dipole_e_Å": -0.25, "angles_deg": {"Si79–O68–Si62": 130}}, {"state": "the arriving gas", "is": "a molecule of H₂O", "lengths_Å": {"O99–H100": 0.96}, "stiff_vibrations_per_cm": [1629, 3778, 3882], "bonded_neighbours_Å": {"O99": "H100 0.96, H101 0.96", "H100": "O99 0.96"}, "bader_charges_e": {"O99": -1.25, "H100": 0.62}, "homo_lumo_gap_eV": {"r²SCAN+rVV10": 7.19, "HSE06-D3(BJ)": 7.95}}, {"state": "the adsorbed complex", "is": "a minimum off the path, the lowest that was found with the gas whole, which may lie at another site", "energy_eV": -0.71, "lengths_Å": {"O99–H100": 0.97, "O99–H95": 1.76, "H101–O65": 2.05}, "stiff_vibrations_per_cm": [1660, 3304, 3609, 3685, 3700, 3772], "bonded_neighbours_Å": {"O65": "Si47 1.59, Si71 1.73", "H95": "O94 0.99", "O99": "H100 0.97, H101 0.97", "H100": "O99 0.97", "H101": "O99 0.97"}, "bader_charges_e": {"O65": -1.61, "H95": 0.72, "O99": -1.29, "H100": 0.65, "H101": 0.66, "sum over the atoms from the gas": 0.02}, "gap_eV": {"r²SCAN+rVV10": 5.86, "HSE06-D3(BJ)": 6.99}, "dipole_e_Å": -0.7, "other_bonds_since_the_reactants": "O50–Si71 formed"}, {"state": "the path's start", "is": "a minimum", "energy_eV": 1.33, "lengths_Å": {"Si79–O99": 3.77, "O80–H100": 3.0, "O68–H97": 2.69, "O99–H100": 0.96, "O80–H97": 0.97, "Si79–O68": 1.59}, "other_bonds_since_the_reactants": "O50–Si71 and Si62–O96 formed"}, {"state": "saddle 1", "is": "a saddle", "energy_eV": 1.44, "lengths_Å": {"Si79–O99": 2.69, "O80–H100": 2.03, "O68–H97": 1.76, "O99–H100": 0.97, "O80–H97": 0.98, "Si79–O68": 1.61}, "angles_deg": {"H100–O99–Si79": 113, "O68–Si79–O99": 78, "O99–H100–O80": 139, "H97–O80–H100": 68, "O80–H97–O68": 147, "Si79–O68–H97": 125}, "stiff_vibrations_per_cm": [1676, 3442, 3524, 3672, 3725, 3775], "bonded_neighbours_Å": {"O68": "Si79 1.61, Si62 1.78", "Si79": "O94 1.60, O70 1.60, O68 1.61, O96 1.83", "O80": "H97 0.98, Si75 1.62", "H97": "O80 0.98", "O99": "H101 0.97, H100 0.97", "H100": "O99 0.97"}, "bader_charges_e": {"O68": -1.58, "Si79": 3.21, "O80": -1.51, "H97": 0.7, "O99": -1.3, "H100": 0.66, "sum over the atoms from the gas": 0.01}, "gap_eV": {"r²SCAN+rVV10": 5.58, "HSE06-D3(BJ)": 6.71}, "dipole_e_Å": -0.63, "other_bonds_since_the_reactants": "O50–Si71 and Si62–O96 formed"}, {"state": "intermediate 1", "is": "a minimum", "energy_eV": 0.99, "lengths_Å": {"Si79–O99": 1.81, "O80–H100": 1.59, "O68–H97": 2.8, "O99–H100": 1.01, "O80–H97": 0.97, "Si79–O68": 1.65}, "other_bonds_since_the_reactants": "O50–Si71 and Si62–O96 formed"}, {"state": "intermediate 2", "is": "a minimum", "energy_eV": 1.0, "lengths_Å": {"Si79–O99": 1.81, "O80–H100": 1.58, "O68–H97": 1.86, "O99–H100": 1.02, "O80–H97": 0.99, "Si79–O68": 1.67}, "other_bonds_since_the_reactants": "O50–Si71 and Si62–O96 formed"}, {"state": "saddle 2", "is": "a saddle", "energy_eV": 1.08, "lengths_Å": {"Si79–O99": 1.76, "O80–H100": 1.31, "O68–H97": 1.34, "O99–H100": 1.13, "O80–H97": 1.13, "Si79–O68": 1.71}, "angles_deg": {"H100–O99–Si79": 115, "O68–Si79–O99": 89, "O99–H100–O80": 157, "H97–O80–H100": 80, "O80–H97–O68": 157, "Si79–O68–H97": 112}, "imaginary_wavenumber_per_cm": 764, "stiff_vibrations_per_cm": [1321, 1560, 1770, 1895, 3445, 3728, 3743], "bonded_neighbours_Å": {"O68": "Si79 1.71, Si62 1.76", "Si79": "O94 1.63, O70 1.69, O68 1.71, O99 1.76, O96 1.84", "O80": "H97 1.13, Si75 1.64", "H97": "O80 1.13", "O99": "H101 0.98, H100 1.13, Si79 1.76", "H100": "O99 1.13"}, "bader_charges_e": {"O68": -1.53, "Si79": 3.24, "O80": -1.46, "H97": 0.65, "O99": -1.44, "H100": 0.68, "sum over the atoms from the gas": -0.06}, "gap_eV": {"r²SCAN+rVV10": 5.53, "HSE06-D3(BJ)": 6.63}, "dipole_e_Å": -0.36, "other_bonds_since_the_reactants": "O50–Si71 and Si62–O96 formed"}, {"state": "intermediate 3", "is": "a minimum", "energy_eV": 0.26, "lengths_Å": {"Si79–O99": 1.66, "O80–H100": 0.98, "O68–H97": 0.97, "O99–H100": 1.79, "O80–H97": 2.15, "Si79–O68": 1.82}, "stiff_vibrations_per_cm": [3477, 3654, 3661, 3673, 3752], "bonded_neighbours_Å": {"O68": "H97 0.97, Si79 1.82, Si62 1.85", "Si79": "O94 1.62, O99 1.66, O70 1.68, O68 1.82, O96 1.84", "O80": "H100 0.98, Si75 1.61", "H97": "O68 0.97", "O99": "H101 0.97, Si79 1.66", "H100": "O80 0.98"}, "bader_charges_e": {"O68": -1.47, "Si79": 3.24, "O80": -1.5, "H97": 0.67, "O99": -1.47, "H100": 0.69, "sum over the atoms from the gas": -0.1}, "gap_eV": {"r²SCAN+rVV10": 5.74, "HSE06-D3(BJ)": 6.86}, "dipole_e_Å": -0.48, "other_bonds_since_the_reactants": "O50–Si71 and Si62–O96 formed"}, {"state": "saddle 3", "is": "a saddle", "energy_eV": 0.72, "lengths_Å": {"Si79–O99": 1.62, "O80–H100": 0.97, "O68–H97": 0.96, "O99–H100": 1.84, "O80–H97": 2.5, "Si79–O68": 2.74}, "angles_deg": {"H100–O99–Si79": 133, "O68–Si79–O99": 79, "O99–H100–O80": 170, "H97–O80–H100": 67, "O80–H97–O68": 140, "Si79–O68–H97": 106}, "stiff_vibrations_per_cm": [3513, 3626, 3659, 3674, 3785], "bonded_neighbours_Å": {"O68": "H97 0.96, Si62 1.68", "Si79": "O94 1.59, O70 1.62, O99 1.62, O96 1.74", "O80": "H100 0.97, Si75 1.62", "H97": "O68 0.96", "O99": "H101 0.97, Si79 1.62", "H100": "O80 0.97"}, "bader_charges_e": {"O68": -1.44, "Si79": 3.23, "O80": -1.48, "H97": 0.66, "O99": -1.47, "H100": 0.67, "sum over the atoms from the gas": -0.12}, "gap_eV": {"r²SCAN+rVV10": 5.17, "HSE06-D3(BJ)": 6.28}, "dipole_e_Å": -0.48, "other_bonds_since_the_reactants": "O50–Si71 and Si62–O96 formed"}, {"state": "the path's end", "is": "a minimum", "energy_eV": 0.44, "lengths_Å": {"Si79–O99": 1.61, "O80–H100": 0.96, "O68–H97": 0.96, "O99–H100": 2.08, "O80–H97": 3.71, "Si79–O68": 4.0}, "stiff_vibrations_per_cm": [3374, 3686, 3691, 3764, 3824], "bonded_neighbours_Å": {"O68": "H97 0.96, Si62 1.65", "Si79": "O94 1.60, O70 1.61, O99 1.61, O96 1.71", "O80": "H100 0.96, Si75 1.62", "H97": "O68 0.96", "O99": "H101 0.97, Si79 1.61", "H100": "O80 0.96"}, "bader_charges_e": {"O68": -1.41, "Si79": 3.23, "O80": -1.48, "H97": 0.62, "O99": -1.48, "H100": 0.68, "sum over the atoms from the gas": -0.11}, "gap_eV": {"r²SCAN+rVV10": 5.57, "HSE06-D3(BJ)": 6.67}, "dipole_e_Å": -0.45, "other_bonds_since_the_reactants": "O50–Si71 and Si62–O96 formed"}]}, "structures": {"about": "Positions in Å of the reacting groups and the atoms that hold them, with the vacuum along +z. The minima and saddles are r²SCAN+rVV10's. The slab is periodic in its plane, so two bonded atoms may be printed a cell apart.", "the path's start": "Si62 13.16 6.23 13.00; O68 12.54 5.92 14.60; O70 9.76 5.46 14.87; Si75 13.29 8.84 14.61; Si79 11.22 5.09 14.30; O80 12.86 8.41 16.09; O94 11.54 3.55 14.50; O96 11.34 5.80 12.68; H97 11.99 7.98 16.23; O99 10.32 7.70 16.88; H100 10.17 8.48 17.42; H101 9.47 7.50 16.47", "saddle 1": "Si62 13.18 6.20 12.96; O68 12.68 5.87 14.63; O70 9.74 5.14 14.66; Si75 13.28 8.83 14.55; Si79 11.32 5.04 14.43; O80 12.86 8.14 15.96; O94 11.74 3.51 14.61; O96 11.43 5.80 12.77; H97 12.90 7.18 15.79; O99 10.89 6.28 16.77; H100 11.32 7.14 16.83; H101 9.95 6.48 16.76", "saddle 2": "Si62 13.28 6.19 12.94; O68 12.99 5.81 14.63; O70 9.73 4.91 14.39; Si75 13.29 8.82 14.49; Si79 11.37 5.24 14.64; O80 12.87 7.91 15.80; O94 11.78 3.70 14.99; O96 11.52 5.97 12.96; H97 13.13 6.90 15.39; O99 10.97 6.46 15.84; H100 11.72 7.31 15.92; H101 10.03 6.69 15.96", "saddle 3": "Si62 13.50 6.16 13.10; O68 13.88 5.60 14.65; O70 9.65 4.74 14.39; Si75 13.19 8.93 14.66; Si79 11.21 4.97 14.72; O80 12.86 8.36 16.14; O94 11.92 3.55 14.88; O96 11.72 5.82 13.29; H97 14.01 6.31 15.28; O99 11.33 6.03 15.95; H100 12.30 7.57 16.18; H101 10.45 6.35 16.22", "the path's end": "Si62 13.65 6.13 13.18; O68 14.95 5.77 14.13; O70 9.59 4.69 14.48; Si75 13.05 8.88 14.80; Si79 11.12 4.95 14.92; O80 12.59 8.72 16.35; O94 11.84 3.58 15.34; O96 11.87 5.50 13.49; H97 15.08 6.44 14.81; O99 11.23 6.10 16.04; H100 12.27 7.83 16.54; H101 10.37 6.52 16.23"}, "notes_on_the_results": {"doubts": ["The path's start lies 2.04 eV above the adsorbed complex. No path up to it was converged, so a higher saddle may lie there.", "By the path's start, O50–Si71 formed too. The equation doesn't show that, and the energies include it.", "By the path's start O68, Si79, O94 and O96 have already moved by over 1 Å, with Si62–O96 formed. No saddle was located for that, and one may lie higher."]}, "run_times": ["search for the lowest product with the learned potential PET-MAD and D3(BJ), 3 runs (98 to 101 atoms): 464 to 507 s each on 16 vCPUs (Intel Xeon).", "relaxations with the learned potential PET-MAD and D3(BJ) (98 atoms): 496 s on 8 vCPUs (AMD EPYC).", "search for the step's paths with the learned potential PET-MAD and D3(BJ) (101 atoms): 6,084 s on 16 vCPUs (Intel Xeon).", "starts for a second search with the learned potential PET-MAD and D3(BJ) (101 atoms): 443 s on 8 vCPUs (AMD EPYC).", "searches for saddles and their ends with a learned potential, and not DFT (101 atoms): 225 s on one shared H100.", "first guesses at the step's saddles with the learned potential PET-MAD and D3(BJ) (101 atoms): 259 s on 16 vCPUs (Intel Xeon).", "relaxations with a learned potential, and not DFT (101 atoms): 27 s on one shared H100.", "checks of the proposed structures with the learned potential PET-MAD and D3(BJ) (101 atoms): 17 s on 8 vCPUs (Intel Xeon).", "single points of a molecule or a capped cluster in HSE06-D3(BJ), ωB97M-V, r²SCAN+rVV10, in a triple-zeta basis, in PySCF, 7 runs (37 to 40 atoms): 324 to 607 s each on 32 vCPUs (AMD EPYC, Intel Xeon).", "single points of a molecule or a capped cluster in HSE06-D3(BJ), ωB97M-V, r²SCAN+rVV10, in a triple-zeta basis, in PySCF (3 atoms): 12 s on 8 vCPUs (AMD EPYC)."]}